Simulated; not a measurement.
{"formula": "LaGaGe2", "space_group": "P4/mmm", "property": "orbital make-up of the electronic states", "method": {"name": "r²SCAN, with Löwdin's projections of the states", "program": "our DFT code", "known_error": "In our tests on 61 crystals, our DFT code and VASP agreed within 0.05 eV on a centre and 1 point on a share nine times in ten, but another choice of orbitals often changes a share by 10 to 60% of itself, and typically moves a centre by 0.1 eV, or by 0.3 for an early metal's d and 0.7 for a metal's p."}, "notes": ["Our DFT code projects the states on free atoms' orbitals, made orthogonal by Löwdin's method, and our own script averages over energy, so counts and shares are approximate.", "A shell's centre is the mean energy of the middle 80% of its filled states, over all its element's atoms, and its marks are the means around their 10% and 90% points. Its count includes its share of the bonds, so a formally empty shell has one too.", "Energies are from the Fermi level, and states are counted down to −12 eV, or −17 for La 5d, Ga 4s, Ga 4p, Ge 4s and Ge 4p. A shell may have gaps between its marks, so its centre is a mean and needn't be a level. Weight in a distant band can pull a mark far out, and the centre too.", "Densities of states are of both spins, and are converged to about 5%, except beside narrow peaks and in dips. Those at the Fermi level are averaged over about 0.1 eV, so beside a steep edge they take in its tail.", "The rest of the states lies in shells that aren't named, such as most elements' outer s, or in no orbital, as between the atoms. Most metals' empty p shells aren't projected on, so their neighbours' counts and shares take in part of that weight.", "The d shell of La is wide enough to take in part of the neighbours' states, so its weight in the filled states and at the Fermi level can be too high.", "The f shell of La is empty in the free atom, so its count is mixed in from other states, and its weight in the filled states and at the Fermi level depends much on the projection."], "structure": {"cell": {"a": 4.454, "c": 4.42}, "sites": [["La", "1a", 0, 0, 0], ["Ga", "1c", 0.5, 0.5, 0], ["Ge", "2e", 0, 0.5, 0.5]], "relaxed_in": "r²SCAN", "starting_structure": "a calculated one from the Alexandria database"}, "values": {"filled_shells": {"La 5d": {"electrons_per_atom": 2.5, "centre_eV": -3.04, "lower_mark_eV": -8.0, "upper_mark_eV": -0.7}, "La 4f": {"electrons_per_atom": 0.2, "centre_eV": -1.42, "lower_mark_eV": -5.2, "upper_mark_eV": -0.2}, "Ga 4s": {"electrons_per_atom": 1.3, "centre_eV": -5.49, "lower_mark_eV": -8.4, "upper_mark_eV": -1.6}, "Ga 4p": {"electrons_per_atom": 1.7, "centre_eV": -3.33, "lower_mark_eV": -11.3, "upper_mark_eV": -0.6}, "Ge 4s": {"electrons_per_atom": 1.5, "centre_eV": -7.92, "lower_mark_eV": -9.9, "upper_mark_eV": -3.8}, "Ge 4p": {"electrons_per_atom": 2.5, "centre_eV": -2.61, "lower_mark_eV": -8.2, "upper_mark_eV": -0.6}}, "states_at_the_fermi_level_per_eV_per_atom": 0.39, "mean_states_per_eV_per_atom_in_ranges_from_the_fermi_level": {"−1.5 to 0 eV": 0.49, "−0.3 to 0 eV": 0.41, "0 to 0.3 eV": 0.36, "0 to 1.5 eV": 0.51}, "shares_at_the_fermi_level_percent": {"Ge 4p": 48, "La 5d": 18, "Ga 4p": 12, "La 4f": 8, "Ga 4s": 6, "Ge 4s": 4, "the rest": 3}, "states_at_the_fermi_level_per_eV_per_atom_of_its_element": {"La 5d": 0.28, "La 4f": 0.13, "Ga 4s": 0.098, "Ga 4p": 0.19, "Ge 4s": 0.033, "Ge 4p": 0.37}}, "ground_state": {"method": "r²SCAN", "program": "our DFT code", "energy_above_hull_meV_per_atom": 205, "magnetic_order": "none"}, "notes_on_the_results": {"notes": ["Within 1.5 eV of the Fermi level the density of states, per eV and atom and averaged over about 0.1 eV, is highest (0.67) at +1.25 eV. Within 1.5 eV of the Fermi level it is lowest (0.33) at −0.85 eV."]}, "run_times": {"this_property": ["Our DFT code, r²SCAN single point with density of states (4 atoms, 8×8×8 k-mesh, 15×15×15 k-mesh for the density of states): 33 s on 4 vCPUs (Intel Xeon)."]}}